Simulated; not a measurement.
{"formula": "BiAlCl6", "space_group": "P2_1/c", "property": "effective masses", "method": {"name": "r²SCAN+rVV10 without spin–orbit coupling or phonons, as the bare bands' conductivity masses, averaged over each edge's carriers at 300 K", "program": "The DFT code and BoltzTraP2 26.3.1"}, "notes": ["A carrier's mass is the harmonic mean over directions.", "The distance to the next band is the least at one k-point, among the states within 0.1 eV of the edge.", "Spin–orbit coupling on its heavy atoms can change the masses markedly.", "Coordinates of k are in the reciprocal axes of the conventional cell.", "The remaining notes are on the crystal's structure and ground state.", "Without spin–orbit coupling, the gap in r²SCAN+rVV10 of a compound of Pb, Bi or Po can be far wider than the real one, as it is in PbTe and Bi₂Te₃.", "With spin–orbit coupling a gap in r²SCAN+rVV10 is usually too narrow, so it needn't be nearer the real one than the gap without."], "caution": "Some of these results are doubtful; see the notes after them.", "values": {"electron_mass_mₑ": 4.2, "electron_masses_by_direction_mₑ": {"at 5° from the normal to the bc plane": 1.9, "at 5° from c": 9.5, "along b": 14}, "electron_mass_within_layers_mₑ": 3.8, "electron_density_of_states_mass_mₑ": 5.2, "effective_density_of_conduction_states_at_300_K_per_cm3": 3e+20, "conduction_bottom_at": "Γ", "distance_to_the_next_conduction_band_eV": 0.0, "hole_mass_mₑ": 22, "hole_masses_by_direction_mₑ": {"at 18° from [101]": 17, "at 3° from [10−1]": 22, "along b": 29}, "hole_mass_within_layers_mₑ": 21, "hole_density_of_states_mass_mₑ": 22, "effective_density_of_valence_states_at_300_K_per_cm3": 2.5e+21, "valence_top_at": "near k = (0.4, 0.07, 0.2)", "distance_to_the_next_valence_band_eV": 0.0}, "structure": {"cell": {"a": 7.638, "b": 11.821, "c": 10.083, "beta": 93.3}, "sites": [["Bi", "4e", 0.1896, 0.0375, 0.1518], ["Al", "4e", 0.5014, 0.2296, 0.7769], ["Cl", "4e", 0.0171, 0.571, 0.178], ["Cl", "4e", 0.009, 0.6379, 0.5432], ["Cl", "4e", 0.2539, 0.2109, 0.6665], ["Cl", "4e", 0.2814, 0.6632, 0.8261], ["Cl", "4e", 0.4799, 0.5938, 0.1752], ["Cl", "4e", 0.506, 0.1304, 0.9555]], "relaxed_in": "r²SCAN+rVV10", "starting_structure": "a measured one from the Crystallography Open Database"}, "ground_state": {"method": "r²SCAN+rVV10", "program": "dft", "energy_above_hull_meV_per_atom": 12, "magnetic_order": "none"}, "notes_on_the_results": {"notes": ["The valence band comes within 0.02 eV of its top at Γ too.", "HSE06 puts the valence top at zone-boundary point k = (0.5, 0, 0), so the holes' masses may differ from these.", "With spin–orbit coupling the conduction bottom is at a point near k = (0, 0.17, 0.25), so the electrons' masses may differ from these."], "on_the_method": {"known_error": "We have no test on bands as narrow as its electrons' and holes', whose masses depend strongly on the functional, and whose real carriers often hop as small polarons."}}, "run_times": {"this_property": ["r²SCAN+rVV10 single point with band energies, 6 runs (32 atoms, 12 k-points): from 10 s (bands at 2 k-points) to 1.9 min (bands at 320 k-points) on 16 vCPUs (AMD EPYC), summing to 6.0 min.", "BoltzTraP2, band interpolation and Boltzmann transport (32 atoms, 21 bands, 211 irreducible k-points): 7 s on 4 vCPUs (AMD EPYC).", "Together these used 96 vCPU-minutes."]}}